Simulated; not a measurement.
{"formula": "Ca5LaTl6", "space_group": "Cmmm", "property": "plasma frequency and Fermi velocity", "method": {"name": "r²SCAN", "program": "The DFT code and BoltzTraP2 26.3.1", "known_error": "In our tests on 28 metals, its plasma frequencies missed the measured ones by 13% in the median and were mostly too high, most of all in the magnets Fe and FeSn, at 1.7 and 2.6 times the measured."}, "notes": ["BoltzTraP2 interpolated the bands from 1785 irreducible k-points. The sums over the Fermi surface are at 300 K, without spin–orbit coupling. The plasma frequency is Drude's, unscreened. All electrons are taken to have one mean free path λ, which isn't calculated. Correlations that make electrons heavier are left out."], "structure": {"cell": {"a": 5.491, "b": 16.494, "c": 7.738}, "sites": [["Ca", "2a", 0, 0, 0], ["Ca", "4i", 0, 0.3343, 0], ["Ca", "4j", 0, 0.3299, 0.5], ["La", "2d", 0, 0, 0.5], ["Tl", "4l", 0, 0.5, 0.2431], ["Tl", "8n", 0, 0.1679, 0.2423]], "relaxed_in": "r²SCAN", "starting_structure": "a calculated one from the Alexandria database"}, "values": {"plasma_frequency_eV": 4.75, "rms_fermi_velocity_1e5_m_per_s": 7.15, "resistivity_times_mean_free_path_1e-16_ohm_m2": 16.4, "lowest_plasma_frequency_eV": 3.92, "highest_plasma_frequency_eV": 5.23, "resistivity_times_mean_free_path_along_best_axis_1e-16_ohm_m2": 13.9, "resistivity_times_mean_free_path_along_worst_axis_1e-16_ohm_m2": 23.1}, "ground_state": {"method": "r²SCAN", "program": "dft", "energy_above_hull_meV_per_atom": 0, "magnetic_order": "none"}, "notes_on_the_results": {"notes": ["The plasma frequency is 5.23 eV along b, 5.00 along a and 3.92 along c, with a root mean square of 4.75. On their own k-mesh, these sums have 0.49 states per eV and atom at the Fermi level.", "The resistivity times λ is 13.9 × 10⁻¹⁶ Ω m² along b, 14.7 along a and 23.1 along c, with a harmonic mean of 16.4."]}, "run_times": {"this_property": ["r²SCAN single point with band energies, 9 runs (12 atoms, 144 k-points): from 13 s (bands at 45 k-points) to 87 s (bands at 1,785 k-points) on 16 vCPUs (Intel Xeon), summing to 6.3 min.", "BoltzTraP2, band interpolation and Boltzmann transport, 5 runs (12 atoms, 8 bands): from 4 s (45 irreducible k-points) to 17 s (1,785 irreducible k-points) on 4 vCPUs (AMD EPYC), summing to 38 s.", "Together these used 1.7 vCPU-hours."]}}